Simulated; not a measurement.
{"formula": "YIn2Ga", "space_group": "P4/mmm", "property": "relaxed structure and formation energy", "method": {"name": "r²SCAN", "program": "dft", "known_error": "On alloys and other crystals with few anions or none in our tests, it missed measured formation enthalpies by 0.05 eV per atom and volumes by 1.5% on average. Its competing phases and elements may have used any of our builds. Put on one zero, their energies agreed within 0.13 meV per atom in nine of ten, but about one magnetic run in fifty ended in another state."}, "notes": ["A learned potential took the relaxation's first steps, and DFT finished it. No distortion of lower symmetry was looked for, except any that an order of spins or orbitals brings, so the crystal may be unstable against one.", "The hull is built from a list of measured and predicted phases of these elements, in the same method. Most of those were relaxed by a learned potential and then loosely by DFT, which in a few left the potential's cell as it was.", "In our tests the cohesive energies of 22 transition metals missed by 0.4 eV per atom on average, and a compound carries its elements' errors in proportion.", "The states at the Fermi level are averaged over about 0.1 eV.", "The formation energy is relative to hcp Y (ferromagnetic in r²SCAN, unlike the real metal; the moments lower that metal by about 40 meV per Y atom), tetragonal In and α-Ga.", "Our list of phases has no other structure of this formula, so none was compared."], "values": {"formation_energy_eV_per_atom": -0.507, "energy_above_hull_meV_per_atom": 47, "cohesive_energy_eV_per_atom": 3.45, "band_gap_eV": 0.0, "states_at_fermi_level_per_eV_per_atom": 0.44, "unenhanced_sommerfeld_coefficient_mJ_per_K2_per_mol_of_atoms": 1.04, "density_g_per_cm3": 7.06, "volume_Å3_per_atom": 22.82, "magnetic_order": "none", "dimensions_of_bonding": 3, "is_polar": false, "nearest_neighbours_Å": {"In–In": 3.13, "Y–Ga": 3.13}, "neighbours": {"Y": "4 Ga at 3.13 Å and 8 In at 3.21 Å [cuboctahedron]", "In": "4 In at 3.13 Å, 4 Y at 3.21 Å and 4 Ga at 3.21 Å [cuboctahedron]", "Ga": "4 Y at 3.13 Å and 8 In at 3.21 Å [cuboctahedron]"}, "lowest_mixture_of_other_formulas": [{"formula": "YIn3", "space_group": "Pm-3m", "share_of_atoms": 0.5, "formation_energy_eV_per_atom": -0.528, "structure_is_from": "the Materials Project"}, {"formula": "YGa2", "space_group": "P6/mmm", "share_of_atoms": 0.375, "formation_energy_eV_per_atom": -0.773, "structure_is_from": "the Materials Project"}, {"formula": "In", "share_of_atoms": 0.125}], "energy_above_that_mixture_meV_per_atom": 47}, "structure": {"cell": {"a": 4.429, "c": 4.652}, "sites": [["Y", "1a", 0, 0, 0], ["In", "2e", 0, 0.5, 0.5], ["Ga", "1c", 0.5, 0.5, 0]], "relaxed_in": "r²SCAN", "before_relaxation": {"source": "a calculated one from the Alexandria database", "space_group": "P4/mmm", "cell": {"a": 4.471, "c": 4.68}, "sites": [["Y", "1a", 0, 0, 0], ["In", "2e", 0, 0.5, 0.5], ["Ga", "1c", 0.5, 0.5, 0]]}}, "notes_on_the_results": {"notes": ["The relaxed crystal is itself among the listed phases, one from Alexandria.", "No lower state came from starting with parallel or opposed spins."]}, "run_times": {"relaxation_and_ground_state": ["The learned potential PET-MAD, first guess at the structure, which DFT may not use (4 atoms): 14 s on 4 vCPUs (Intel Xeon).", "r²SCAN single point, 12 runs: from 5 s (4 atoms, 400 k-points, light settings) to 13 s (8 atoms, 192 k-points, spin-polarised, light settings) on 4 vCPUs (AMD EPYC), summing to 1.7 min.", "r²SCAN relaxation (4 atoms, 392 k-points, 4 steps): 10 s on 4 vCPUs (AMD EPYC).", "r²SCAN relaxation (4 atoms, 2,268 k-points, 4 steps): 8 s on 16 vCPUs (AMD EPYC).", "r²SCAN single point with band energies (4 atoms, 490 k-points, bands at 228 k-points): 11 s on 4 vCPUs (AMD EPYC).", "Together these used 11 vCPU-minutes."]}}